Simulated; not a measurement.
{"formula": "CeAsO4", "space_group": "I4_1/amd", "property": "refractive index and optical absorption", "method": {"name": "r²SCAN+U by independent particles, moved to HSE06's gap, without excitons, local fields, phonons or spin–orbit coupling", "program": "dft", "known_error": "We have no test on magnets, and in our tests on 54 other crystals with direct gaps over 1.2 eV, it missed the refractive index measured below the gap by 3% on average."}, "notes": ["In a magnet one shift for all transitions is crude, and those within an ion's own shell, which colour many such crystals, are missing. r²SCAN+U misplaces the f levels of Ce, so the transitions from or to them are unreliable.", "Spin–orbit coupling, which is left out, splits a partly filled f shell, and may change the gap and this spectrum markedly.", "The onsets share the error of HSE06's gap. We have no test on such magnets, and in our tests on 44 magnetic insulators of 3d metals HSE06 missed the measured gap by 0.7 eV on average.", "The remaining notes are on the crystal's structure and ground state.", "In our tests on UO₂, CeO₂ and CeF₃, the gap in r²SCAN+U was about 1 to 3 eV too narrow (against the measured gaps in Chen and Kaltsoyannis, J. Phys. Chem. C 126, 11426, 2022; Lukens et al., Chemical Science, 2023; and Itoh et al., Journal of Luminescence, 2009).", "r²SCAN+U can choose the wrong magnetic order, or give one to a crystal that really has none."], "caution": "The crystal's structure or ground state is in some doubt; see the notes after the results.", "values": {"refractive_index_at_long_wavelengths": 1.78, "electronic_permittivity": 3.18, "refractive_index_at_589_nm": 1.8, "refractive_index_at_589_nm_by_polarisation": {"across c": 1.78, "along c": 1.85}, "birefringence_at_long_wavelengths": 0.072, "birefringence_at_589_nm": 0.075, "abbe_number": 55, "onset_of_direct_absorption_at_1_per_μm_eV": 5.55, "onset_above_band_gap_eV": 1.98, "onset_of_direct_absorption_at_10_per_μm_eV": 7.19, "direct_absorption_at_589_nm_per_μm": 0, "efficiency_of_an_ideal_solar_cell_0.5_μm_thick_by_direct_absorption_percent": 0.1}, "measured": ["Measured on CeAsO4 (gasparite, monazite type, P21/c): refractive index 1.81 (at 589 nm, least principal value, natural mineral).", "Measured on CeAsO4 (gasparite, monazite type, P21/c): refractive index 1.92 (at 589 nm, greatest principal value, natural mineral).", "Measured on CeAsO4 (gasparite, monazite type, P21/c): refractive index 1.825 (at 589 nm, middle principal value, natural mineral)."], "structure": {"origin_choice": 2, "cell": {"a": 7.34, "c": 6.538}, "sites": [["Ce", "4a", 0, 0.75, 0.125], ["As", "4b", 0, 0.25, 0.375], ["O", "16h", 0, 0.0723, 0.2105]], "relaxed_in": "r²SCAN+U (U = 1 eV on Ce)", "starting_structure": "a calculated one from the Open Quantum Materials Database"}, "ground_state": {"method": "r²SCAN+U", "program": "dft", "energy_above_hull_meV_per_atom": 8, "magnetic_order": "antiferromagnetic", "kind_of_order_is_decided_in_this_method": false}, "notes_on_the_results": {"notes": ["Every transition is moved up by 1.71 eV, which makes the least direct gap 3.58 eV, as in HSE06. That is also its band gap, to within 0.02 eV.", "The transition across r²SCAN+U's least direct gap, at Γ, is forbidden or nearly so: its Kane energy 2|p|²/m is under 0.01 eV. No transition at that point up to 3.0 eV higher has a mean Kane energy of 1 eV.", "Direct absorption that is under 1 per μm, but can still matter in a thick piece, begins at the least direct gap of 3.58 eV.", "The polarisations' onsets lie close together: their spread, from where one reaches 1 per μm to where all do, is 0.08 eV.", "Up to 11 eV, the mean ε₂, smoothed by 0.1 eV, has peaks of 0.21 at 5.7 eV and 4.6 at 10.4 eV.", "The remaining notes are on the crystal's structure and ground state.", "The crystal lies 8 meV per atom above another structure of this formula, a measured one (COD 2201251) in space group P2_1/c.", "The magnetic order is undecided, since the lowest states are too close to rank with confidence.", "The gap depends on the order: in r²SCAN+U and on the same k-points, another state, with a net moment of 1.0 μB per formula unit, has a gap that is 0.12 eV narrower."]}, "run_times": {"this_property": ["HSE06 single point with band energies (12 atoms, 45 k-points, bands at 6 k-points, spin-polarised): 11 min on 16 vCPUs (Intel Xeon).", "r²SCAN+U single point with independent-particle optics, 2 runs (12 atoms, 6×6×6 k-mesh, spin-polarised): 87 s (1 k-point for the optics, 42 empty bands) and 20 min (62 empty bands, k·p interpolation between the k-points) on 4 vCPUs (Intel Xeon).", "Together these used 4.4 vCPU-hours."]}}